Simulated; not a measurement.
{"formula": "Y5AgS8", "space_group": "I-4", "property": "dielectric response", "method": {"name": "r²SCAN perturbation theory, at 0 K", "program": "dft"}, "notes": ["The indices and the reflectance, at normal incidence, hold well below the gap and above the vibrations, and the polarisability is by Clausius and Mossotti's relation. A single permittivity is a mean over directions, and the single index and the reflectance follow from the mean electronic permittivity. The principal indices are listed lowest first, and the birefringence is their spread.", "Tensors have x along a and y in the plane of a and b, and a Born tensor is that of the atom at its site's listed position, with a row for each direction of the field. An element's sites are numbered in the structure's order.", "The listed frequencies are harmonic, at Γ and transverse, with each degenerate set given once. Stability away from Γ wasn't calculated.", "The static permittivity is for a cell that keeps its shape, so it leaves out any part from a piezoelectric strain.", "The remaining notes are on the crystal's structure and ground state.", "r²SCAN puts Cu's and Ag's filled d levels too high, so such a compound's gap is typically 0.6 to 1.1 eV too narrow, and can close."], "caution": "Some of these results are doubtful; see the notes after them.", "values": {"static_permittivity": 24.0, "electronic_permittivity": 7.58, "ionic_permittivity": 16.5, "refractive_index": 2.75, "principal_refractive_indices": [2.741, 2.759, 2.759], "birefringence": 0.017, "reflectance_below_the_gap": 0.218, "electronic_polarisability_Å3_per_formula_unit": 47.7, "static_permittivity_tensor": [[25.1, 0, 0], [0, 25.1, 0], [0, 0, 21.9]], "electronic_permittivity_tensor": [[7.61, 0, 0], [0, 7.61, 0], [0, 0, 7.52]], "born_charges_e": [{"site": "Ag", "mean": 1.37, "tensor": [[1.45, -0.11, 0], [0.11, 1.45, 0], [0, 0, 1.21]]}, {"site": "Y1", "mean": 3.89, "tensor": [[3.79, -0.06, 0], [0.06, 3.79, 0], [0, 0, 4.09]]}, {"site": "Y2", "mean": 4.02, "tensor": [[3.95, -0.19, 0], [-0.17, 4.04, -0.04], [0.01, 0.1, 4.08]]}, {"site": "S1", "mean": -2.67, "tensor": [[-2.95, -0.01, -0.2], [-0.04, -2.15, -0.3], [-0.23, -0.22, -2.93]]}, {"site": "S2", "mean": -2.66, "tensor": [[-2.83, 0.26, 0.17], [0.2, -2.68, 0.09], [0.34, 0.1, -2.48]]}], "infrared_active_frequencies_cm-1": [38, 61, 78, 92, 108, 120, 125, 141, 171, 173, 213, 222, 226, 237, 244, 251, 258, 280, 311, 319], "permittivity_that_each_adds": [0.28, 0.05, 0.59, 1.89, 0.0, 0.77, 4.36, 1.4, 0.86, 0.27, 1.41, 1.68, 2.16, 0.46, 0.07, 0.15, 0.04, 0.0, 0.03, 0.0], "other_optical_frequencies_cm-1": [68, 101, 161, 183, 207, 246, 279, 283, 304], "highest_polar_longitudinal_frequency_cm-1": 332}, "structure": {"cell": {"a": 8.346, "c": 8.357}, "sites": [["Ag", "2a", 0, 0, 0], ["Y", "2c", 0, 0.5, 0.25], ["Y", "8g", 0.1378, 0.2531, 0.6317], ["S", "8g", 0.0675, 0.3185, 0.9465], ["S", "8g", 0.0715, 0.1884, 0.3199]], "relaxed_in": "r²SCAN", "starting_structure": "a calculated one from the Alexandria database"}, "ground_state": {"method": "r²SCAN", "program": "dft", "energy_above_hull_meV_per_atom": 49, "magnetic_order": "none"}, "notes_on_the_results": {"notes": ["The k-mesh may be coarse for the vibrations. It wasn't refined further, since a small error in their forces would change the static permittivity by under 4%.", "Of the 16.5 that the ions add to the mean permittivity, 4.36 comes from the vibration at 125 cm⁻¹ (kinetic energy 65% S and 28% Y), 2.16 from that at 226 cm⁻¹ (52% S and 48% Y) and 1.89 from that at 92 cm⁻¹ (84% Y and 15% S). The lowest vibration that adds 0.1 or more is at 38 cm⁻¹ (84% Ag and 11% Y), and adds 0.28. The polar vibrations' mean frequency, weighted by what each adds and taken over inverse squares, is 123 cm⁻¹.", "The lowest optical vibration's kinetic energy is 84% Ag and 11% Y, and the highest one's 100% S."], "on_the_method": {"known_error": "In our tests against measurements, in r²SCAN, electronic permittivities over 5, in transition metals' compounds, were typically 16% too high (12 crystals), and static ones from 20 to 40 were 16% off (20, mostly measured at room temperature)."}}, "run_times": {"this_property": ["r²SCAN DFPT Γ-point phonons, permittivity and Born charges with their ground state (14 atoms, 4×4×4 k-mesh, further k-points of its own for the field's response): 60 s on 16 vCPUs (Intel Xeon)."]}}